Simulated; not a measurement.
{"material": "amorphous SiO₂/largely crystalline HfO₂ with an oxide layer of Ce, at 3.6×10¹⁴ cations/cm²", "family": "thinner and thicker dipole layers between amorphous silica and largely crystalline hafnia", "design": {"dopant": "Ce", "codopant": null, "share": 50, "cations": 4}, "added_cations_1e14_per_cm2": {"Ce": 3.63}, "method": "Learned potentials made this structure. NEP89 quenched the two films, and PET-MAD relaxed them, and then, with every mass set to 25 u, melted the middle of the stack at 5000 K, held it at 3200 K for 4.5 ps, cooled it to 1400 K in 9 ps and then to 100 K, and relaxed it. r²SCAN at 500 eV (PAW, Γ point, dipole correction) then relaxed it for up to 12 steps, towards 0.12 eV/Å. Atoms tagged 0 stayed where the potentials put them, and those tagged 2 moved as one body. The undoped stacks' and crystalline oxides' values were calculated beforehand in the DFT code, with the same PAW files. A threshold shift is the vacuum step of a blank, which is the same stack with a layer of HfO₂, less this stack's. The blank's layer has as many cations as this one. What HSE06 adds to the blank is taken from a blank with eight. No cell was tested for whether bonds still join the silica to the hafnia.", "check_against_measurements": "At this dose the method failed its check. With La, Al and Y, mean shifts from the blank were 0.165 V off, where predicting no shift gives 0.166, though the three came out in the measured order. From the stack with no layer, which wasn't the check's zero, they were 0.05 V off. The measured values were interpolated or scaled from other doses, and the other elements and quantities are unchecked at this one. No measured shift was compared for Ce.", "limits": "There is no silicon channel, gate metal or fixed charge, and the layer was put at the interface by hand. The potentials have no explicit long-range electrostatics. PET-MAD's energies favour large dipoles more than r²SCAN's do, so it probably exaggerates differences between layers. The slab's free faces can set its gap. The melt's height is fixed by an assumed volume for each oxide, which the added thickness mostly repeats.", "note": "This is one small glass. Its step scatters from glass to glass by 0.6 to 1.2 V, depending on the layer, so only the mean of many is a prediction. A state's shares are as the DFT code divides it among the atoms, and another division would give other shares.", "zero_of_the_shifts": "The blank only adds HfO₂ to HfO₂, which should shift nothing, yet its vacuum step lies 0.21 ± 0.05 V from that of the stack with no layer, for an unknown cause. So the zero of these shifts is unsure by about that much, and those from the blank were mostly more negative than the measured ones.", "threshold_shift_of_all_cells_V": {"mean": -0.343, "standard_error": 0.061, "cells": 125, "mean_from_the_stack_with_no_layer": -0.133}, "r2SCAN": {"vacuum_step_hafnia_less_silica_eV": -1.103, "slab_gap_eV": 1.165, "highest_filled_state_shares": {"Si": 0.03, "O": 0.94, "Hf": 0.02, "Ce": 0.0}, "lowest_empty_state_shares": {"Si": 0.0, "O": 0.03, "Hf": 0.0, "Ce": 0.97}, "threshold_shift_V": -0.589, "largest_force_left_eV_per_angstrom": 4.313, "dopants": {"Ce": {"effective_coordination_number": 5.25, "oxygen_bond_angstrom": 2.242, "share_of_its_oxygens_on_Si": 0.41, "share_of_its_oxygens_on_Hf": 0.59}}, "Si_O_Si_bridges": 42, "oxygens_on_one_Si": 14, "O_O_bonds": 0}, "structure_from_the_learned_potentials": {"cell_angstrom": [10.5, 10.5, 28.0], "elements": "Si Si O O O Si O Si Si O O Si O O Si O O O O O O Si O O Si Si Si Si O O O Si O O O O Si O Si O O O O O Si O O O Si O O Si O Si O O Si O O O Si O Si O O O O O Si O Si O Hf O Hf O O O O O O O O O Hf Hf Hf Hf O O O O O O O Hf Hf Hf O O O O O Hf Hf O O O O Hf O Hf O O O Hf O Hf Hf O Hf O O Hf O O O O Hf Hf Hf O Hf O O O O O Hf O Hf O O O O Ce Ce O O O O Ce O O O Ce", "tags": "110100111011100001001011010000100110001000000011011111000101111100111011111111111121212121222112112221222221222212122122121212212121112121111222111111111111", "positions_angstrom": [[0.722, 0.538, 12.81], [5.625, 7.464, 9.479], [6.332, 1.3, 5.162], [9.864, 2.821, 15.521], [5.314, 8.679, 8.37], [4.929, 1.329, 6.016], [0.388, 7.064, 11.493], [8.591, 4.251, 10.475], [0.89, 8.618, 11.418], [9.841, 3.925, 6.889], [5.538, 3.907, 15.375], [0.801, 2.201, 15.433], [6.669, 0.94, 12.462], [1.359, 10.039, 5.409], [8.41, 9.022, 7.356], [3.289, 8.158, 5.589], [5.456, 6.79, 6.385], [1.927, 3.363, 11.313], [3.045, 9.826, 7.602], [9.927, 9.384, 6.927], [4.401, 6.454, 9.938], [8.284, 3.799, 7.351], [2.64, 5.558, 14.578], [0.035, 9.392, 10.271], [10.483, 0.13, 6.054], [9.322, 6.83, 11.91], [7.74, 1.018, 5.936], [6.879, 6.454, 7.08], [4.402, 2.863, 6.096], [0.426, 1.409, 6.924], [0.53, 9.409, 12.823], [3.821, 6.833, 6.368], [3.861, 0.31, 5.326], [8.052, 2.943, 11.178], [6.772, 5.826, 14.083], [8.003, 7.577, 6.751], [0.567, 2.962, 7.315], [3.082, 6.84, 7.846], [1.071, 3.961, 10.102], [7.867, 2.301, 6.923], [8.279, 9.181, 8.948], [9.19, 0.723, 5.183], [6.716, 6.516, 8.699], [3.444, 5.372, 5.742], [4.472, 10.071, 8.375], [1.948, 3.514, 6.741], [0.619, 9.583, 17.58], [4.009, 0.027, 9.886], [2.856, 9.693, 5.971], [10.176, 4.492, 10.675], [8.25, 5.726, 11.239], [3.32, 5.746, 8.986], [6.023, 8.13, 10.869], [9.568, 9.188, 17.979], [8.104, 3.951, 8.943], [0.556, 2.949, 8.933], [3.469, 4.04, 6.691], [8.384, 0.408, 10.945], [7.447, 10.14, 6.718], [8.583, 8.256, 11.466], [8.213, 1.645, 12.177], [2.047, 0.687, 11.816], [5.29, 0.792, 13.192], [4.4, 10.134, 12.436], [3.98, 4.497, 8.196], [5.157, 0.792, 7.549], [1.927, 5.27, 9.615], [10.45, 7.198, 16.796], [3.248, 10.18, 11.282], [7.414, 4.981, 6.655], [8.897, 9.52, 10.406], [9.209, 6.78, 13.508], [9.352, 3.756, 17.364], [0.659, 4.666, 17.208], [7.414, 6.62, 18.707], [2.221, 3.063, 15.242], [9.37, 7.915, 19.071], [9.792, 2.651, 18.963], [7.958, 2.617, 13.574], [1.174, 1.788, 16.988], [7.493, 3.167, 16.799], [5.052, 8.03, 14.479], [2.358, 9.517, 22.829], [2.331, 7.767, 19.055], [2.356, 2.832, 21.304], [4.111, 1.162, 18.821], [5.855, 8.081, 21.309], [0.487, 6.329, 18.529], [4.106, 6.678, 20.823], [2.302, 5.307, 18.91], [9.357, 9.513, 22.834], [7.606, 9.2, 21.017], [2.355, 1.456, 22.776], [9.114, 5.375, 18.645], [9.278, 0.016, 18.859], [4.108, 0.167, 22.401], [2.366, 3.749, 17.539], [3.534, 1.268, 15.292], [2.356, 6.707, 22.779], [0.606, 9.2, 21.014], [0.609, 6.679, 20.822], [5.655, 2.481, 19.11], [0.606, 3.95, 21.011], [5.856, 2.833, 21.304], [7.607, 0.166, 22.402], [2.354, 4.265, 22.83], [7.605, 6.68, 20.823], [2.46, 2.587, 19.161], [4.105, 1.429, 20.82], [7.607, 5.416, 22.402], [0.609, 1.428, 20.818], [9.356, 2.832, 21.303], [7.061, 6.999, 16.73], [5.858, 4.261, 22.833], [5.993, 5.216, 18.687], [4.106, 5.416, 22.404], [7.608, 1.428, 20.819], [7.479, 4.009, 14.778], [0.607, 5.416, 22.401], [9.357, 6.703, 22.776], [2.696, 9.163, 17.52], [4.107, 3.951, 21.016], [4.678, 10.099, 17.723], [9.356, 8.082, 21.308], [3.999, 7.57, 17.024], [4.11, 9.203, 21.012], [9.356, 1.452, 22.772], [1.208, 1.056, 14.319], [2.358, 8.083, 21.306], [4.058, 6.437, 18.713], [0.607, 0.167, 22.4], [2.842, 10.041, 15.737], [5.688, 3.616, 17.464], [2.425, 0.049, 18.984], [5.856, 9.51, 22.838], [8.784, 5.193, 15.813], [9.357, 4.263, 22.831], [4.037, 2.243, 17.032], [8.845, 7.171, 15.521], [8.519, 9.053, 16.769], [0.512, 0.969, 18.794], [5.858, 1.451, 22.771], [7.607, 3.951, 21.014], [5.854, 6.702, 22.779], [4.021, 4.894, 17.213], [6.118, 9.043, 16.151], [6.529, 7.551, 12.857], [4.175, 2.009, 13.416], [5.806, 7.77, 19.186], [4.511, 5.326, 12.835], [5.384, 0.424, 14.815], [3.015, 4.077, 12.998], [2.484, 8.733, 11.135], [9.887, 1.378, 12.564], [7.524, 8.597, 14.525], [4.514, 6.025, 15.13]]}, "structure_after_r2SCAN": {"cell_angstrom": [10.5, 10.5, 28.0], "elements": "Si Si O O O Si O Si Si O O Si O O Si O O O O O O Si O O Si Si Si Si O O O Si O O O O Si O Si O O O O O Si O O O Si O O Si O Si O O Si O O O Si O Si O O O O O Si O Si O Hf O Hf O O O O O O O O O Hf Hf Hf Hf O O O O O O O Hf Hf Hf O O O O O Hf Hf O O O O Hf O Hf O O O Hf O Hf Hf O Hf O O Hf O O O O Hf Hf Hf O Hf O O O O O Hf O Hf O O O O Ce Ce O O O O Ce O O O Ce", "tags": "110100111011100001001011010000100110001000000011011111000101111100111011111111111121212121222112112221222221222212122122121212212121112121111222111111111111", "positions_angstrom": [[0.763, 0.325, 12.716], [5.62, 7.46, 9.469], [6.332, 1.3, 5.162], [9.872, 2.444, 15.468], [5.314, 8.679, 8.37], [4.929, 1.329, 6.016], [0.474, 6.842, 11.426], [8.62, 4.056, 10.485], [0.936, 8.398, 11.316], [9.841, 3.925, 6.889], [5.684, 3.497, 15.354], [0.806, 1.808, 15.413], [6.604, 0.835, 12.323], [1.359, 10.039, 5.409], [8.41, 9.022, 7.356], [3.289, 8.158, 5.589], [5.456, 6.79, 6.385], [2.07, 3.332, 11.251], [3.045, 9.826, 7.602], [9.927, 9.384, 6.927], [4.398, 6.435, 9.945], [8.284, 3.799, 7.351], [2.869, 5.127, 14.517], [0.041, 9.137, 10.182], [10.483, 0.13, 6.054], [9.429, 6.547, 11.894], [7.74, 1.018, 5.936], [6.879, 6.454, 7.08], [4.402, 2.863, 6.096], [0.426, 1.409, 6.924], [0.572, 9.201, 12.706], [3.821, 6.833, 6.368], [3.861, 0.31, 5.326], [8.134, 2.667, 11.064], [7.112, 5.47, 14.233], [8.003, 7.577, 6.751], [0.567, 2.962, 7.315], [3.082, 6.84, 7.846], [1.112, 3.928, 10.108], [7.867, 2.301, 6.923], [8.279, 9.181, 8.948], [9.19, 0.723, 5.183], [6.716, 6.516, 8.699], [3.444, 5.372, 5.742], [4.472, 10.071, 8.375], [1.948, 3.514, 6.741], [0.799, 8.967, 17.361], [4.04, -0.005, 9.889], [2.856, 9.693, 5.971], [10.202, 4.355, 10.753], [8.225, 5.472, 11.31], [3.308, 5.743, 8.98], [6.063, 8.04, 10.889], [9.792, 8.279, 17.665], [8.104, 3.951, 8.943], [0.556, 2.949, 8.933], [3.469, 4.04, 6.691], [8.435, 0.063, 11.108], [7.447, 10.14, 6.718], [8.639, 7.924, 11.408], [8.266, 1.4, 12.116], [2.072, 0.538, 11.733], [5.297, 0.552, 13.116], [4.359, 9.9, 12.41], [3.98, 4.497, 8.196], [5.157, 0.792, 7.549], [1.896, 5.261, 9.574], [10.212, 6.868, 17.006], [3.259, 10.02, 11.223], [7.414, 4.981, 6.655], [8.92, 9.24, 10.421], [9.457, 6.417, 13.486], [9.383, 3.186, 17.463], [0.666, 4.161, 17.257], [7.457, 6.073, 18.654], [2.218, 2.679, 15.301], [9.337, 7.272, 19.066], [9.783, 1.93, 18.942], [8.039, 2.297, 13.509], [1.14, 1.258, 16.931], [7.558, 2.564, 16.786], [5.113, 7.556, 14.471], [2.367, 8.833, 22.788], [2.349, 7.139, 19.005], [2.365, 2.149, 21.263], [4.135, 0.546, 18.771], [5.865, 7.398, 21.268], [0.507, 5.705, 18.647], [4.116, 5.994, 20.782], [2.337, 4.664, 18.966], [9.367, 8.829, 22.793], [7.615, 8.516, 20.976], [2.365, 0.773, 22.735], [9.13, 4.725, 18.755], [9.417, -0.844, 18.595], [4.118, -0.517, 22.36], [2.376, 3.174, 17.548], [3.47, 0.807, 15.206], [2.366, 6.023, 22.738], [0.616, 8.516, 20.972], [0.618, 5.995, 20.781], [5.675, 1.864, 19.066], [0.615, 3.266, 20.97], [5.866, 2.15, 21.263], [7.617, -0.518, 22.361], [2.363, 3.581, 22.789], [7.614, 5.996, 20.782], [2.505, 1.951, 19.116], [4.114, 0.745, 20.779], [7.616, 4.733, 22.361], [0.618, 0.744, 20.777], [9.366, 2.148, 21.262], [6.933, 6.633, 16.674], [5.867, 3.577, 22.792], [6.099, 4.61, 18.53], [4.115, 4.733, 22.363], [7.617, 0.744, 20.778], [7.653, 3.555, 14.864], [0.616, 4.732, 22.36], [9.366, 6.02, 22.735], [2.8, 8.562, 17.449], [4.116, 3.267, 20.974], [4.798, 9.497, 17.689], [9.366, 7.398, 21.267], [3.988, 6.923, 17.002], [4.119, 8.519, 20.971], [9.366, 0.768, 22.731], [1.28, 0.707, 14.266], [2.367, 7.399, 21.265], [4.075, 5.799, 18.701], [0.617, -0.517, 22.359], [2.985, 9.536, 15.701], [5.724, 2.989, 17.418], [2.472, -0.581, 18.922], [5.865, 8.827, 22.797], [8.826, 4.756, 16.024], [9.366, 3.579, 22.79], [4.061, 1.648, 16.962], [8.714, 6.666, 15.38], [8.602, 8.519, 16.511], [0.513, 0.252, 18.706], [5.867, 0.767, 22.73], [7.616, 3.267, 20.973], [5.863, 6.018, 22.738], [4.044, 4.272, 17.211], [6.268, 8.742, 15.983], [6.452, 6.98, 12.715], [4.169, 1.739, 13.404], [5.799, 7.09, 19.181], [4.878, 5.108, 12.872], [5.423, 0.089, 14.712], [3.206, 3.816, 12.976], [2.518, 8.576, 11.002], [10.004, 1.254, 12.468], [7.496, 8.161, 14.308], [4.78, 5.601, 15.274]]}, "run_times": ["melt and quench of 2 cells with the learned potential PET-MAD, 64 runs (156 atoms): 2,606 to 5,207 s each on 4 vCPUs (AMD EPYC, Intel Xeon).", "r²SCAN relaxation, 128 runs (156 atoms): 310 to 4,120 s each on 16 vCPUs (AMD EPYC, Intel Xeon).", "HSE06 single point, 4 runs (156 atoms): 414 to 1,351 s each on 16 vCPUs (AMD EPYC)."]}